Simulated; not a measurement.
{"formula": "Na3TcN3", "space_group": "P2_1/c", "property": "refractive index and optical absorption", "method": {"name": "r²SCAN by independent particles, moved to HSE06's gap, without excitons, local fields, phonons or spin–orbit coupling", "program": "dft", "known_error": "In our tests on 54 crystals with direct gaps over 1.2 eV, it missed the refractive index measured below the gap by 3% on average, while Abbe numbers were about a quarter too high, and absorption near the edge was often only half the measured."}, "notes": ["The onsets share the error of HSE06's gap. In our tests on 150 semiconductors to which it gave 1 to 4 eV, HSE06 missed the measured gap by 0.3 eV on average, and was up to about 1 eV too narrow in ionic ones.", "Coordinates of k are in the reciprocal axes of the conventional cell.", "The remaining notes are on the crystal's structure and ground state.", "The gap in r²SCAN is typically 20 to 30% too narrow, by our tests."], "values": {"refractive_index_at_long_wavelengths": 2.24, "electronic_permittivity": 5.02, "refractive_index_at_589_nm": 2.4, "refractive_index_at_589_nm_by_polarisation": {"at 35° from c": 2.08, "along b": 2.42, "at 40° from a": 2.66}, "birefringence_at_long_wavelengths": 0.437, "birefringence_at_589_nm": 0.581, "abbe_number": null, "onset_of_direct_absorption_at_1_per_μm_eV": 2.61, "onset_above_band_gap_eV": 0.26, "onset_of_direct_absorption_at_10_per_μm_eV": 3.26, "direct_absorption_at_589_nm_per_μm": 0, "efficiency_of_an_ideal_solar_cell_0.5_μm_thick_by_direct_absorption_percent": 5.9}, "structure": {"cell": {"a": 6.671, "b": 6.276, "c": 9.958, "beta": 94.87}, "sites": [["Na", "4e", 0.0672, 0.1127, 0.1552], ["Na", "4e", 0.3619, 0.6899, 0.8099], ["Na", "4e", 0.3696, 0.1735, 0.9179], ["Tc", "4e", 0.1612, 0.587, 0.0641], ["N", "4e", 0.1214, 0.067, 0.3933], ["N", "4e", 0.2467, 0.6495, 0.533], ["N", "4e", 0.3151, 0.0532, 0.6857]], "relaxed_in": "r²SCAN", "starting_structure": "a guess, made by putting other elements into another crystal's structure, and relaxing or resizing it with learned potentials"}, "ground_state": {"method": "r²SCAN", "program": "dft", "energy_above_hull_meV_per_atom": 0, "magnetic_order": "none"}, "notes_on_the_results": {"notes": ["Every transition is moved up by 0.87 eV, which makes the least direct gap 2.53 eV, as in HSE06. The band gap in HSE06 is 2.35 eV, and without phonons nothing is absorbed between the two.", "The transition across r²SCAN's least direct gap, at a point near k = (0.28, 0.03, −0.02), is forbidden or nearly so: its Kane energy 2|p|²/m is under 0.01 eV. The first transition at that point whose mean Kane energy is 1 eV or more lies 1.30 eV higher.", "The polarisations' onsets lie close together: their spread, from where one reaches 1 per μm to where all do, is 0.05 eV.", "Up to 10 eV, the mean ε₂, smoothed by 0.1 eV, has 5 peaks, of which the lowest in energy and the most prominent are 0.30 at 2.7 eV, 6.1 at 3.8 eV, 9.5 at 5.3 eV and 6.5 at 7.5 eV.", "The mean index rises by 0.1853 from 656 to 486 nm, for an Abbe number of 7.6, which doesn't count, since the crystal absorbs at or near those wavelengths.", "Sunlight (AM1.5G) offers 8.1 mA/cm² above the band gap of 2.35 eV, of which a film 500 nm thick on a mirror, with no reflection at its front, absorbs 3.2 by direct transitions. With only the radiative loss of a perfect absorber with that gap, a film's efficiency would be 5.9%.", "The remaining notes are on the crystal's structure and ground state.", "An estimate puts this formula's other structure higher. It rests on a stored DFT result in the DFT code's r²SCAN+rVV10, shifted by a fit to the scale of the DFT code's r²SCAN. Only the shift depends on a structure that a learned potential relaxed."]}, "run_times": {"this_property": ["HSE06 single point with band energies (28 atoms, 24 k-points, bands at 5 k-points): 51 s on 16 vCPUs (Intel Xeon).", "r²SCAN single point with independent-particle optics (28 atoms, 36 k-points, 18-point k-mesh for the optics, 222 bands, k·p interpolation between the k-points): 90 s on 4 vCPUs (Intel Xeon).", "r²SCAN single point with independent-particle optics (28 atoms, 36 k-points, 1 k-point for the optics, 61 empty bands): 46 s on 4 vCPUs (Intel Xeon).", "Together these used 23 vCPU-minutes."]}}